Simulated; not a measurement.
{"formula": "CaMg2AsP", "space_group": "P3m1", "property": "band gap", "method": {"name": "HSE06, without phonons or spin–orbit coupling, but for the values that name the coupling", "program": "dft", "known_error": "In our tests on 150 semiconductors to which it gave 1 to 4 eV, HSE06 missed the measured gap by 0.3 eV on average, and was up to about 1 eV too narrow in ionic ones."}, "values": {"band_gap_eV": 2.01, "gap_type": "indirect", "valence_top_at": "Γ", "conduction_bottom_at": "M", "least_direct_gap_eV": 2.8, "least_direct_gap_at": "Γ", "band_gap_with_spin_orbit_eV": 1.97}, "structure": {"cell": {"a": 4.288, "c": 7.034}, "sites": [["Ca", "1a", 0, 0, 0], ["Mg", "1b", "1/3", "2/3", 0.3573], ["Mg", "1c", "2/3", "1/3", 0.626], ["As", "1b", "1/3", "2/3", 0.7464], ["P", "1c", "2/3", "1/3", 0.2509]], "relaxed_in": "r²SCAN", "starting_structure": "a calculated one from the Open Quantum Materials Database"}, "ground_state": {"method": "r²SCAN", "program": "dft", "energy_above_hull_meV_per_atom": 4, "band_gap_eV": 1.73, "magnetic_order": "none"}, "notes_on_the_results": {"notes": ["The gap with spin–orbit coupling is HSE06's, less the 0.04 eV that the coupling takes from the gap in r²SCAN on this structure."]}, "run_times": {"this_property": ["HSE06 single point with band energies (5 atoms, 108 k-points, bands at 2 k-points): 16 s on 16 vCPUs (AMD EPYC).", "r²SCAN+SOC single point with band energies (5 atoms, 108 k-points, with a search for the band edges over many further k-points): 13 s on 16 vCPUs (AMD EPYC).", "Together these used 7.7 vCPU-minutes.", "Of these, the runs added for a study of the band edges with spin–orbit coupling (methods run: r²SCAN+SOC) used 3.5 vCPU-minutes.", "A calculation may also rest on runs that weren't added for it."]}}